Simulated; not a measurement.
{"formula": "RbAuH", "space_group": "Cmmm", "property": "band gap", "method": {"name": "HSE06, without phonons or spin–orbit coupling, but for the values that name the coupling", "program": "dft", "known_error": "In our tests on 27 semiconductors to which it gave under 1 eV, HSE06 missed the measured gap by 0.2 eV on average."}, "notes": ["HSE06's band edges were sought on its k-mesh, at points where the ground state's bands lie at or near their edges, and where its own levels pointed to a narrower gap. So a place that symmetry doesn't fix is usually taken from those bands, and is only rough.", "The change that spin–orbit coupling makes to the gap is from HSE06 made self-consistent with it.", "In our tests on 16 gaps under 4 eV, HSE06 with the coupling was 0.2 eV narrower than measured on average, and it can be 1 eV narrower in an ionic crystal.", "Coordinates of k are in the reciprocal axes of the conventional cell."], "structure": {"cell": {"a": 8.377, "b": 8.582, "c": 3.934}, "sites": [["Rb", "4i", 0, 0.2074, 0], ["Au", "4h", 0.3434, 0, 0.5], ["H", "4h", 0.1429, 0, 0.5]], "relaxed_in": "r²SCAN+rVV10", "starting_structure": "a calculated one from the Alexandria database"}, "values": {"band_gap_eV": 0.81, "gap_type": "indirect", "valence_top_at": "near k = (0.54, 0, 0.5)", "conduction_bottom_at": "zone-boundary point k = (0, 1, 0)", "least_direct_gap_eV": 1.55, "least_direct_gap_at": "near k = (0.41, 0.05, 0.5)", "band_gap_with_spin_orbit_eV": 0.9, "least_direct_gap_with_spin_orbit_eV": 1.62}, "ground_state": {"method": "r²SCAN+rVV10", "program": "dft", "energy_above_hull_meV_per_atom": 42, "band_gap_eV": 0.43, "band_gap_with_spin_orbit_eV": 0.51, "magnetic_order": "none"}, "notes_on_the_results": {"notes": ["The remaining notes are on the crystal's structure and ground state.", "The crystal's relaxation began in space group P2/m with 6 atoms in the primitive cell, and ended within 0.03 Å of the higher symmetry of space group Cmmm."]}, "run_times": {"this_property": ["HSE06 single point with band energies, 2 runs (6 atoms): 5 s (45 k-points, bands at 3 k-points) and 11 s (128 k-points, bands at 4 k-points) on 16 vCPUs (AMD EPYC).", "HSE06+SOC single point with band energies (6 atoms, 45 k-points, bands at 3 k-points): 29 s on 16 vCPUs (AMD EPYC).", "Together these used 12 vCPU-minutes."]}}